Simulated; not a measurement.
{"material": "amorphous Ge₄₈Se₅₂", "nominal_atomic_percent": {"Ge": 48.0, "Se": 52.0}, "how_its_cells_were_made": "A learned potential (a NEP) cooled 6 melts of about 100 atoms (starting temperature 1200 K) at 0.7 K/ps, under 0.3 GPa, and another, PET-MAD, annealed them. VASP, in r²SCAN+rVV10 without spin, then relaxed each glass's atoms and volume at 0 K. The melts were cooled under a load, which was chosen to bring six trial glasses near their measured densities. So fast a quench leaves more disorder than a real glass has, and the composition may really crystallise or unmix.", "cell": "Number 2 of 6. One cell's values scatter about the glass's.", "atoms_in_the_cell": {"Ge": 48, "Se": 52}, "structure": {"method": "A learned potential's quench, last relaxed in r²SCAN+rVV10 by our DFT code.", "cubic_cell_side_angstrom": 13.909, "positions_angstrom": {"Ge": [[12.59, 13.7, 2.62], [10.5, 5.48, 11.81], [13.3, 9.85, 13.43], [1.21, 13.55, 9.09], [0.47, 3.09, 3.0], [5.28, 8.43, 9.31], [6.84, 7.16, 12.58], [9.57, 6.16, 3.58], [6.98, 12.56, 6.97], [8.95, 0.71, 10.21], [7.23, 0.22, 0.6], [12.19, 12.2, 13.72], [6.15, 12.9, 11.61], [2.79, 4.82, 8.56], [1.29, 5.13, 12.06], [6.97, 2.17, 4.42], [1.19, 7.78, 7.28], [7.01, 3.24, 12.53], [5.98, 9.26, 3.13], [2.51, 9.11, 1.61], [12.29, 2.18, 2.14], [7.99, 9.5, 4.6], [13.11, 11.32, 10.81], [8.04, 5.26, 11.53], [3.65, 0.43, 4.74], [9.76, 1.77, 5.06], [11.51, 6.1, 0.14], [3.77, 5.07, 11.91], [9.32, 13.54, 3.84], [10.12, 8.9, 11.45], [0.56, 6.76, 0.02], [10.02, 4.24, 8.59], [3.35, 11.02, 7.73], [10.8, 5.37, 6.33], [3.91, 6.8, 4.97], [3.58, 9.72, 3.89], [4.29, 4.27, 5.25], [6.64, 3.08, 8.15], [7.88, 7.73, 0.93], [4.6, 11.69, 0.99], [0.45, 0.9, 11.71], [13.55, 13.24, 4.87], [8.7, 11.74, 5.38], [0.59, 2.96, 13.14], [9.83, 9.0, 7.9], [11.13, 13.16, 8.05], [12.15, 8.69, 4.52], [13.82, 5.05, 4.51]], "Se": [[3.49, 10.07, 9.87], [3.58, 12.12, 3.12], [7.99, 8.06, 6.47], [7.05, 13.57, 2.92], [10.61, 11.04, 10.64], [3.1, 13.4, 7.7], [13.41, 12.03, 8.3], [9.18, 5.56, 1.06], [6.55, 1.5, 10.9], [0.79, 5.4, 9.7], [4.89, 0.01, 0.01], [8.05, 2.43, 0.63], [9.01, 2.05, 8.0], [1.64, 10.09, 6.41], [12.24, 13.61, 11.63], [0.07, 9.38, 1.81], [4.51, 2.56, 3.49], [1.99, 3.1, 1.17], [4.33, 3.8, 9.99], [3.04, 10.51, 13.59], [12.22, 6.41, 3.29], [11.07, 7.16, 10.15], [6.65, 10.43, 1.13], [11.79, 7.67, 6.83], [0.72, 8.43, 12.09], [8.3, 12.76, 12.93], [10.98, 8.66, 13.69], [5.43, 10.75, 6.58], [0.24, 13.16, 0.9], [4.55, 7.4, 11.65], [7.73, 9.08, 11.33], [11.87, 0.73, 6.13], [6.01, 0.78, 6.36], [3.75, 6.89, 7.57], [0.43, 1.81, 9.42], [10.53, 12.58, 2.01], [7.82, 5.3, 9.14], [6.36, 6.93, 2.68], [2.83, 6.83, 1.04], [1.38, 7.01, 4.77], [2.66, 3.28, 6.77], [5.03, 4.04, 13.62], [1.99, 13.01, 11.3], [9.88, 8.76, 3.23], [7.79, 12.53, 9.2], [12.18, 2.92, 13.77], [11.12, 3.5, 10.62], [10.68, 11.11, 6.54], [6.64, 4.39, 5.93], [12.98, 4.24, 6.53], [1.19, 1.3, 4.47], [10.44, 3.18, 3.18]]}}, "density": {"method": "The volume that VASP's r²SCAN+rVV10 gave after the learned potential's quench.", "known_error": "It was about 4% under the measured density in 32 chalcogenide glasses and films.", "g_per_cm3": 4.69}, "thermal_conductivity": {"method": "Calculated by the harmonic theory of Allen and Feldman, in r²SCAN+rVV10 without spin, by our plane-wave PAW DFT code. That relaxed the cell's atoms again at its volume, to 0.003 eV/Å, and found its force constants by perturbation theory, at 300 eV and Γ. They were interpolated to 4×4×4 wavevectors, with the long-ranged forces of the Born charges. A mode's diffusivity sums its couplings to the others by the heat flux, and we gave that sum's delta function a Gaussian's standard deviation of 0.42 meV, which is four spacings of the lower half of the modes. The modes have Bose–Einstein statistics, and the structure is frozen at every temperature. Anharmonicity, the long free paths of sound waves, any electrons' heat and a film's interfaces are left out.", "known_error": "It usually reads low, and it failed its check on changes. For about 35 chalcogenide glasses and films at room temperature, it gave a median of about 0.75 of the measured value, and 0.6 to 1.15 for eight in ten. Most bulk selenides read about 0.7, as did Ge₂Sb₂Te₅, the best-measured film, while one laboratory's films and two Te-rich glasses mostly read high. It followed the changes among bulk Ge–Ga–Se glasses, but among like tellurides it did worse than assuming none. Other temperatures are unchecked, and many such glasses soften or crystallise below 600 K.", "at_300_k_w_per_m_k": 0.202, "along_x_y_and_z_at_300_k_w_per_m_k": [0.191, 0.207, 0.209], "by_temperature_w_per_m_k": {"100 K": 0.178, "150 K": 0.192, "200 K": 0.198, "250 K": 0.201, "300 K": 0.202, "400 K": 0.204, "500 K": 0.205, "600 K": 0.205}}, "dielectric_response": {"method": "Perturbation theory in r²SCAN+rVV10 by our DFT code, on one shifted k-point, with the ions' part from the harmonic modes at Γ. One soft mode can dominate that part in a cell.", "known_error": "These weren't checked against measurements, and defect levels in a quenched cell's gap can inflate them. In 99 chalcogenide cells the electronic constant was a median 6% above that of a method in VASP, and the static one 9%. In this cell, the program warned that the k-points may be too few for this response.", "electronic_dielectric_constant": 11.1, "static_dielectric_constant": 22.5, "mean_born_charges_e": {"Ge": 2.08, "Se": -1.92}}, "run_times": ["r²SCAN+rVV10 relaxation, perturbation theory with a field and Allen–Feldman sums in our DFT code (100 atoms): 897 s on 16 vCPUs (AMD EPYC)."]}